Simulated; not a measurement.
{"step": "CH3N(CH)CH2* + O* → CH3N(CH)CH* + OH*", "face": "Mo(110)", "about": "Part of a network of reactions for the thermal atomic layer deposition of Mo on itself. The slab was cut from the crystal at rev-vdW-DF2's lattice (a = 3.149 Å), and is 6.7 Å thick, with its lowest 50% of atoms held. In rev-vdW-DF2's tests of this slab with Cl, CO and an adatom, a finer k-mesh than the energies' moved an energy of adsorption by up to 0.03 eV (1.5%), a wider cell (where the site was the same) by 0.02 eV (0.8%), and more held layers by 0.02 eV (0.9%), where the percentages are of those energies' mean size. ", "method": "Plane-wave PAW DFT in our DFT code. rev-vdW-DF2 made the structures and vibrations, from starts that learned potentials proposed, and r²SCAN+rVV10, optB88-vdW and RPBE are single points on those structures. optB88-vdW is close kin to rev-vdW-DF2, so their agreement shows little, and RPBE has no dispersion, so it binds large fragments too weakly. A star marks what is adsorbed. Each fragment is alone in its cell on a clean face, where a film that grows is crowded and rough. Energies are electronic, with no zero-point energy unless they say so. The slab is Mo64, with its lowest 32 atoms held, in a cell of 1.12 nm² by 25 Å, with a dipole correction. Its k-mesh is 2×2 shifted for structures and 3×3 for energies, which are extrapolated from a Gaussian smearing of 0.2 eV. Each energy had a search for lower electronic states. rev-vdW-DF2's also tested for a magnet, and the other methods have spin only where it found one. Wavenumbers are with the slab held still, so by the reduced mass the stretch of a bond to one of its atoms is too low, by up to about half where that atom is much the lighter. Reactants and products are each at their lowest found, and apart, from runs that aren't among those timed here. Atoms count as bonded within 1.22 times the sum of their covalent radii plus 0.1 Å, and hollows of different stacking aren't told apart.", "search": "The learned potential PET-MAD began 18 scans and 40 guesses with the bonds half made, and refined the lowest, which it also tried at 24 other places. Another learned potential climbed from 32 copies of the lowest tops. DFT tried 3 of the lowest paths, and a lower one may exist. Moves between sites and conformers are taken to be faster than the step. One calculator jumped between all these structures, which is the likely cause of any warning on its trajectory's energy.", "known_errors": ["Against 15 barriers of small molecules on Ru, Rh, Ir and NiAl, derived from measurements (three are those of functionals that match molecular beams, one of them RPBE), the mean absolute error was 0.41 eV (46% of the mean size) in rev-vdW-DF2, 0.50 (55%) in r²SCAN+rVV10, 0.35 (39%) in optB88-vdW and 0.16 (18%) in RPBE. On average rev-vdW-DF2 put the 7 from the gas 0.56 eV (77%) too low, the 5 splittings on the surface 0.29 eV (31%) too low and the 3 recombinations 0.28 eV (22%) too high. In rev-vdW-DF2, 29 differences between them of over 0.2 eV (0.87 on average) were 58% off, and 86% had the right sign. So rev-vdW-DF2 missed our pass mark (0.2 eV and 25%, with differences under 50% off and 85% right in sign). RPBE met it. Trends between faces are barely tested. No measured case had a halogen, a precursor or a large ligand, or was on Mo or a silicide.", "A random 162 steps were searched again on PET-MAD alone, about three times as hard and from another seed. In rev-vdW-DF2 its top was over 0.1 eV lower (about 14% of a typical barrier) in 24, and that much higher in 11. Only 10 of the lower ones were converged saddles that lead to the products, and those were at most 0.5 eV lower.", "As a test of the program alone, VASP made r²SCAN+rVV10 single points on the same structures for 1099 steps of smaller fragments without spin. Its barriers differed from our DFT code's by a mean 0.004 eV (0.6% of their mean size), and by at most 0.03."], "outcome": "The top is a saddle that was converged on DFT's forces, with a negative curvature along its mode. DFT relaxations from its two sides gave the structures before and after it. Those could stop at 0.05 eV/Å, so either may be a shelf and no true minimum.", "top_above_the_reactants_eV": {"rev-vdW-DF2": 1.41, "r²SCAN+rVV10": 1.46, "optB88-vdW": 1.5, "RPBE": 1.45, "range": "0.09 eV, 6% of their mean size (0.09 eV without RPBE)"}, "reaction_energy_eV": {"rev-vdW-DF2": 0.75, "r²SCAN+rVV10": 0.76, "optB88-vdW": 0.77, "RPBE": 0.75, "range": "0.02 eV, 3% of their mean size (0.02 eV without RPBE)", "signs": "agree"}, "rates": {"about": "By transition-state theory, at kT/h over the highest in free energy of the top and the two sides, with no tunnelling, diffusion or count of equivalent paths. Where two fragments meet, a constant is per site, and is to be multiplied by both coverages. The adsorbate's atoms vibrate harmonically on a rigid slab, with imaginary modes and those under 50 cm⁻¹ raised to that, which understates the entropy of what is loosely bound.", "°C": [200, 300, 400], "forward": {"rev-vdW-DF2_zero_point_change_to_the_top_eV": -0.13, "rev-vdW-DF2_prefactor_over_the_top_at_300_°C_per_s": "5.6e+12", "log10_rate_constant_per_s": {"rev-vdW-DF2": [-0.9, 1.5, 3.2], "r²SCAN+rVV10": [-1.5, 1.0, 2.8], "optB88-vdW": [-1.9, 0.7, 2.5], "RPBE": [-1.4, 1.1, 2.9], "range": [1.0, 0.8, 0.7], "range_without_RPBE": [1.0, 0.8, 0.7]}}, "backward": {"rev-vdW-DF2_zero_point_change_to_the_top_eV": -0.13, "rev-vdW-DF2_prefactor_over_the_top_at_300_°C_per_s": "4.5e+12", "log10_rate_constant_per_s": {"rev-vdW-DF2": [7.0, 8.0, 8.7], "r²SCAN+rVV10": [6.5, 7.6, 8.3], "optB88-vdW": [6.3, 7.4, 8.2], "RPBE": [6.6, 7.6, 8.4], "range": [0.7, 0.6, 0.5], "range_without_RPBE": [0.7, 0.6, 0.5]}}}, "in_rev-vdW-DF2": {"apart": {"CH3N(CH)CH2*": "C to 2 Mo; N to 1 Mo; C to 3 Mo", "O*": "O to 3 Mo", "CH3N(CH)CH*": "C to 3 Mo; N to 1 Mo; C to 2 Mo", "OH*": "O to 3 Mo"}, "along_the_path": {"before": {"eV_against_the_top_on_the_structures_mesh": -1.26, "parting_C4–H5_Å": 1.11, "forming_H5–O11_Å": 2.45, "bonded": "C to 3 Mo; H to 1 Mo; N to 1 Mo; C to 2 Mo; O to 3 Mo"}, "top": {"eV_against_the_top_on_the_structures_mesh": 0.0, "parting_C4–H5_Å": 1.53, "forming_H5–O11_Å": 1.23, "bonded": "C to 3 Mo; N to 1 Mo; C to 2 Mo; H to 1 Mo; O to 3 Mo"}, "after": {"eV_against_the_top_on_the_structures_mesh": -0.51, "parting_C4–H5_Å": 2.83, "forming_H5–O11_Å": 0.97, "bonded": "C to 3 Mo; N to 1 Mo; C to 2 Mo; O to 3 Mo"}}, "at_the_top": {"bonds_to_the_slab_Å": {"C1–Mo(s)": [2.13, 2.34, 2.35], "N3–Mo(s)": [2.2], "C4–Mo(s)": [2.21, 2.29], "H5–Mo(s)": [1.99], "O11–Mo(s)": [2.13, 2.15, 2.17]}, "own_bonds_Å": {"C1–N3": 1.43, "N3–C4": 1.43, "N3–C7": 1.47, "H5–O11": 1.23}, "bader_charge_e": -1.87, "bader_charges_e": {"C1": -0.28, "N3": -1.08, "C4": -0.24, "C7": 0.32, "O11": -1.11}, "work_function_eV": {"clean": 4.84, "with_it": 4.09}, "d_band_centre_of_the_bonded_atoms_when_clean_eV": -0.21, "largest_move_of_a_slab_atom_Å": 0.12, "wavenumbers_cm-1": "1456i 122 150 200 243 283 298 327 344 407 444 459 567 587 639 699 818 997 1058 1083 1095 1151 1267 1273 1397 1428 1433 1467 2675 2856 2934 3014 3042", "structure_Å": "C1 0.00 0.00 1.57; H2 -0.86 0.49 2.11; N3 1.21 0.47 2.17; C4 2.43 -0.12 1.73; H5 2.97 -1.55 1.90; H6 3.29 0.28 2.32; C7 1.18 1.32 3.37; H8 0.32 2.00 3.31; H9 2.10 1.91 3.41; H10 1.10 0.68 4.27; O11 3.72 -2.40 1.42; Mo(s) -1.34 1.13 0.01; Mo(s) -0.33 -1.50 0.09; Mo(s) 1.42 1.10 0.08; Mo(s) 2.36 -1.50 0.01; Mo(s) 3.29 -4.06 0.10; Mo(s) 5.15 -1.56 0.08"}}, "run_times": ["a search for a fragment's poses with the learned potential PET-MAD (74 atoms): 372 s on 16 vCPUs (AMD EPYC).", "a search for a step's saddles with the learned potential PET-MAD (75 atoms): 1,079 s on 16 vCPUs (Intel Xeon).", "rev-vdW-DF2 search for a saddle and its ends in our DFT code, with the learned potential PET-MAD choosing the steps (75 atoms): 1,030 s on 16 vCPUs (AMD EPYC).", "rev-vdW-DF2 relaxation of a slab in our DFT code (64 atoms): 29 s on 16 vCPUs (AMD EPYC).", "rev-vdW-DF2 single point on a slab in our DFT code, with a search for lower electronic states, 3 runs (64 to 75 atoms): 20 to 281 s each on 16 vCPUs (AMD EPYC).", "r²SCAN+rVV10 single point on a slab in our DFT code, with a search for lower electronic states, 2 runs (64 to 75 atoms): 162 to 166 s each on 16 vCPUs (AMD EPYC).", "optB88-vdW single point on a slab in our DFT code, with a search for lower electronic states, 2 runs (64 to 75 atoms): 41 to 52 s each on 16 vCPUs (AMD EPYC).", "RPBE single point on a slab in our DFT code, with a search for lower electronic states, 2 runs (64 to 75 atoms): 39 to 45 s each on 16 vCPUs (AMD EPYC).", "searches for saddles and their ends with a learned potential, and not DFT (75 atoms): 8 s on one shared H100.", "rev-vdW-DF2 force constants of an adsorbate by finite differences in our DFT code, 2 runs (75 atoms): 482 to 834 s each on 16 vCPUs (AMD EPYC, Intel Xeon)."]}